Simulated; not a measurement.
{"formula": "WO2Cl2", "space_group": "Pmc2_1", "property": "point defect", "of": {"defect": "Nb on W's site"}, "method": {"name": "HSE06 supercell at one k-point, with the atoms held where r²SCAN+rVV10 left them after a search in PBEsol, and corrected for its size", "program": "VASP 6.6.1, with our DFT code for the band gap and the permittivities, and pydefect 0.10.1 for the correction"}, "notes": ["Charges from +1 to −1 were calculated, in a supercell of 50 atoms whose images lie 10.9 Å apart. There, at one mean-value k-point, away from Γ, VASP relaxed ten defect structures with PBEsol, and then, with r²SCAN+rVV10, the best at each charge that the defect held. A relaxation stops, often at its first step in the second functional, once it is predicted to gain under 4 meV more in the first or 8 meV in the second, and that gain is counted. One that runs out of steps may have up to 50 meV left. The size correction (after Kumagai and Oba) uses a static permittivity of 3.9 to 8.9 by axis.", "Where Nb has a partly filled d or f shell, its levels are less sure, since its structures and spins come from semilocal functionals, and a hybrid too can misplace such a shell.", "This Nb has no valence electron left to give once the defect's charge is −1, so at +1 the further holes are on the host's atoms. Only the nearest neighbours are listed, so longer bonds may be left out.", "In such a compound of W, HSE06's gap may be too wide as well as too narrow, and the levels' depths err with it.", "The remaining notes are on the crystal's structure and ground state.", "The gap in r²SCAN+rVV10 is typically 20 to 30% too narrow, by our tests."], "caution": "The crystal's structure or ground state is in some doubt; see the notes after the results.", "values": {"host_band_gap_eV": 3.2, "stable_charges": [1, -1], "transition_levels": [{"charges": "+1/-1", "above_valence_band_eV": 1.33, "below_conduction_band_eV": 1.86}]}, "structure": {"cell": {"a": 7.978, "b": 3.865, "c": 7.623}, "sites": [["W", "2a", 0, 0.0554, 0], ["O", "2a", 0, 0.0071, 0.2308], ["O", "2a", 0, 0.4925, 0.483], ["Cl", "4c", 0.2838, 0.0165, 0.4664]], "relaxed_in": "r²SCAN+rVV10", "starting_structure": "a calculated one from the Materials Project"}, "ground_state": {"method": "r²SCAN+rVV10", "program": "our DFT code", "energy_above_hull_meV_per_atom": 17, "magnetic_order": "none"}, "notes_on_the_results": {"notes": ["VASP then ran HSE06 on three of the defect's structures and on the perfect cell, with the atoms held. Those are the states that were stable in r²SCAN or might become so, with any other spin that lay lowest in PBEsol but that neither of the two could hold, and the hybrid hasn't tested any other charge. The valence-band top is the perfect cell's highest level, moved by r²SCAN's step from its k-point to the true top, and the gap of 3.2 eV is HSE06's by our DFT code. These values leave out spin–orbit coupling, which narrows the ground state's gap by 0.07 eV.", "As the Fermi level rises through the gap, the defect's charge goes from +1 to −1. (+1/−1) lies 1.33 eV above the valence-band top and 1.86 eV below the conduction-band bottom. It takes more than one electron at once (negative U), and there the charge 0 lies 0.25 eV higher.", "Counting from the valence-band top, the study from r²SCAN+rVV10's energies, in the same gap, has (+1/−1) at 1.21 eV.", "At a charge of −1, it has 4 O at 1.83 to 2.20 Å and 2 Cl at 2.35 Å, where W had 4 O at 1.75 to 2.12 Å and 2 Cl at 2.30 Å. At a charge of +1, it has 4 O at 1.80 to 2.15 Å and 1 Cl at 2.25 Å, where W had 4 O at 1.75 to 2.12 Å and 2 Cl at 2.30 Å (of which 1 Cl is now 3.83 Å away), and lies 0.4 Å off the site, and one Cl atom has moved 2.3 Å off its site, and two Cl have formed a bond of 1.99 Å.", "The remaining notes are on the crystal's structure and ground state.", "The crystal lies 17 meV per atom above another structure of this formula, one from our own calculations in space group Cc."], "on_the_method": {"known_error": "Only two deep acceptors' levels were checked, which were 0.06 and 0.13 eV deeper than measured."}}, "run_times": {"this_property": ["Our DFT code, r²SCAN single point, 2 runs (10 atoms): 11 s (40 k-points) and 18 s (160 k-points) on 4 vCPUs (AMD EPYC).", "Our DFT code, r²SCAN single point with band energies, 2 runs (10 atoms, 40 k-points): 12 s (bands at 20 k-points) and 24 s (bands at 69 k-points) on 4 vCPUs (AMD EPYC).", "Our DFT code, HSE06 single point with band energies (10 atoms, 54 k-points, bands at 4 k-points): 63 s on 16 vCPUs (AMD EPYC).", "Our DFT code, r²SCAN single point with band energies (10 atoms, 108 k-points, bands at 4 k-points): 10 s on 4 vCPUs (AMD EPYC).", "Our DFT code, r²SCAN DFPT Γ-point phonons, permittivity and Born charges with their ground state (10 atoms, 72 k-points, further k-points of its own for the field's response): 33 s on 16 vCPUs (AMD EPYC).", "pydefect, finite-size charge corrections, 11 runs: 2 to 3 s each on 4 vCPUs, summing to 29 s.", "Its runs, timed or not, include those on the perfect crystal, and the semilocal search for the defect's structures."]}}